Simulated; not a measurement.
{"formula": "C4H7ClN2Na2O4S", "space_group": "Imma", "property": "orbital make-up of the electronic states", "method": {"name": "r²SCAN+rVV10, with Löwdin's projections of the states", "program": "our DFT code", "known_error": "In our tests on 61 crystals, our DFT code and VASP agreed within 0.05 eV on a centre and 1 point on a share nine times in ten, but another choice of orbitals often changes a share by 10 to 60% of itself, and typically moves a centre by 0.1 eV, or by 0.3 for an early metal's d and 0.7 for a metal's p."}, "notes": ["Our DFT code projects the states on free atoms' orbitals, made orthogonal by Löwdin's method, and our own script averages over energy, so counts and shares are approximate.", "A shell's centre is the mean energy of the middle 80% of its filled states, over all its element's atoms, and its marks are the means around their 10% and 90% points. Its count includes its share of the bonds, so a formally empty shell has one too.", "Energies are from the valence-band top, and states are counted down to −12 eV. A shell may have gaps between its marks, so its centre is a mean and needn't be a level. Weight in a distant band can pull a mark far out, and the centre too.", "The shares of the highest filled and the lowest empty state are means over any states that are degenerate with them. Those within 0.3 eV can differ, since a flatter band nearby can outweigh that state.", "The rest of the states lies in shells that aren't named, such as most elements' outer s, or in no orbital, as between the atoms. Most metals' empty p shells aren't projected on, so their neighbours' counts and shares take in part of that weight.", "The remaining notes are on the crystal's structure and ground state.", "The gap in r²SCAN+rVV10 is typically 20 to 30% too narrow, by our tests."], "caution": "Some of these results are doubtful; see the notes after them.", "structure": {"cell": {"a": 6.419, "b": 16.696, "c": 8.745}, "sites": [["Na", "8g", 0.25, 0.0061, 0.25], ["C", "4e", 0, 0.25, 0.0371], ["C", "4e", 0, 0.25, 0.3585], ["C", "8h", 0, 0.1773, 0.279], ["O", "8h", 0, 0.0812, 0.6475], ["O", "8h", 0, 0.1078, 0.3363], ["N", "8h", 0, 0.1816, 0.1198], ["H", "4e", 0, 0.25, 0.4821], ["H", "8h", 0, 0.0964, 0.539], ["H", "8h", 0, 0.1307, 0.7064], ["H", "8h", 0, 0.1284, 0.0616], ["S", "4e", 0, 0.25, 0.8459], ["Cl", "4a", 0, 0, 0]], "relaxed_in": "r²SCAN+rVV10", "starting_structure": "a measured one from the Crystallography Open Database"}, "values": {"filled_shells": {"C 2p": {"electrons_per_atom": 2.3, "centre_eV": -6.26, "lower_mark_eV": -10.7, "upper_mark_eV": -1.4}, "O 2p": {"electrons_per_atom": 4.9, "centre_eV": -4.24, "lower_mark_eV": -8.1, "upper_mark_eV": -1.7}, "N 2p": {"electrons_per_atom": 3.7, "centre_eV": -6.94, "lower_mark_eV": -11.7, "upper_mark_eV": -1.9}, "H 1s": {"electrons_per_atom": 0.4, "centre_eV": -7.56, "lower_mark_eV": -10.2, "upper_mark_eV": -4.9}, "S 3p": {"electrons_per_atom": 4.4, "centre_eV": -1.67, "lower_mark_eV": -5.3, "upper_mark_eV": -0.4}, "Cl 3p": {"electrons_per_atom": 5.7, "centre_eV": -2.27, "lower_mark_eV": -2.8, "upper_mark_eV": -1.8}}, "shares_within_0.3_eV_of_the_valence_band_top_percent": {"S 3p": 49, "C 2p": 28, "N 2p": 16, "O 2p": 5, "the rest": 1}, "shares_within_0.3_eV_of_the_conduction_band_bottom_percent": {"C 2p": 58, "N 2p": 17, "S 3p": 14, "O 2p": 3, "the rest": 7}, "shares_of_the_highest_filled_state_percent": {"S 3p": 48, "C 2p": 32, "N 2p": 11, "O 2p": 8, "the rest": 1}, "shares_of_the_lowest_empty_state_percent": {"C 2p": 59, "N 2p": 18, "S 3p": 13, "O 2p": 4, "the rest": 6}}, "ground_state": {"method": "r²SCAN+rVV10", "program": "our DFT code", "energy_above_hull_meV_per_atom": 73, "magnetic_order": "none"}, "notes_on_the_results": {"notes": ["What a shell has below the lowest energy that is counted, as in the 2s bands of N, O and F, is left out, so its count can be short. That limit may run through a band here, so the marks and centres of C 2p, N 2p and H 1s may depend on it."]}, "run_times": {"this_property": ["Our DFT code, r²SCAN+rVV10 single point with density of states (42 atoms, 5×5×5 k-mesh, 10×10×10 k-mesh for the density of states): 98 s on 16 vCPUs (AMD EPYC)."]}}